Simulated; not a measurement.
{"title": "HF splitting its H–F bond, from starts over W and O, on W(110), with half a layer of O in threefold hollows (2×1)", "sort": "an etchant's dissociation", "process": "chemical etching, by neutral molecules or atoms in a vacuum, with no ions, light or solvent", "equation": "the surface + HF(g) → F (on 1 W) + H (on 1 O)", "notation": "A star marks an atom that is bound to the rest of the solid, a dot a dangling bond, and (g) one molecule or atom in the gas.", "surface": "W(110), with half a layer of O in threefold hollows (2×1).", "molecules": ["HF, hydrogen fluoride"], "series": [{"series": "A molecule parts over two of the surface's atoms (the proton's relay: none; the surface: W(110), with half a layer of O in threefold hollows (2×1); the atoms to which its halves are drawn: W and O)", "what_changes": "the etchant", "here": "HF"}, {"series": "A molecule parts over two of the surface's atoms (the etchant: HF; the proton's relay: none; the atoms to which its halves are drawn: a cation and O)", "what_changes": "the surface and its site", "here": "W(110), with half a layer of O in threefold hollows (2×1); W and O"}], "method": {"slab": "The slab was cut from the bulk crystal, with 4 atomic layers. The lowest 2 are held at the bulk's places. For this record DFT relaxed all but the 32 held atoms of the slab's 72 (W₆₄O₈), in a periodic cell of 10.95 by 10.95 Å at 109° (1.13 nm²) that is 22.5 Å high.", "dft": "Plane-wave PAW DFT, with a cutoff of 570 eV (around which the plane waves fade out), a 3×3 mesh of k-points centred on Γ, Gaussian smearing of 0.2 eV and a dipole correction. Each gas is one molecule in a box, at the same cutoff. Structures were converged on r²SCAN+rVV10's own forces, to 0.03 eV/Å unless a doubt says otherwise, by our optimiser, in which a learned potential only chooses the next point. Each energy is then a single point with a search for lower electronic states, magnetic ones included. The values in rev-vdW-DF2 and RPBE are such single points on r²SCAN+rVV10's structures, and not those methods' own minima or saddles. RPBE has no dispersion term, so can put a state that dispersion binds, as it does a large adsorbed molecule, far too high. The values on a finer k-mesh are single points on the same structures.", "search": "Paths were searched with the potential PET-MAD (PET-MAD-S 1.6, learned from r²SCAN without spin), with D3(BJ) added. From 6 choices of reacting atoms it relaxed 102 poses with the bonds half made, tried to climb from 8 of them to saddles, and drove the bonds from 10 other starts, and found 18 paths, repeats included. The choices were of these sorts: over two bonded atoms; over two atoms that aren't bonded. 8 of the lowest paths were then tried in DFT. The record gives one that runs downhill from the gas if there is one, and otherwise the lowest, preferring those without side reactions. Each saddle has a negative curvature in DFT, and was followed down on both sides. A lower path, or another reaction altogether, may exist. Any barrier between the gas and the path's start wasn't searched for in DFT. Beside those counts, a second search from 29 new starts, with another learned potential, offered DFT two further paths.", "zero_point_terms": "They are harmonic, from the vibrations of 7 atoms at and around the reacting bonds, with all the others held.", "warnings": "The optimiser's points go through the program's interface for dynamics, which can warn of a trajectory's energy whenever the search jumps to an unrelated structure. A real change of electronic state at a given structure shows against its single point, and is then listed as a doubt."}, "known_errors": ["This sort of step hasn't been checked against measurements. Where 17 saddles from the same search were set against experiments, mostly for small molecules on silicon and metals, r²SCAN+rVV10's energy from the gas was off by 0.38 eV on average (70% of their mean size), and too low in 16. In a related check of 14 measured bonds of H, O, Cl and I atoms to metals, r²SCAN+rVV10 overbound by a mean 12% (28% in the four with a halogen), where RPBE erred by 5%.", "In a random 44 steps with a whole barrier, a harder search from another seed moved that by a mean 0.04 eV (3%), and lowered no highest saddle by over 0.05 eV, but in two it found only a barrier 0.3 or 0.5 eV (5 or 48%) higher. Of eight with a partial or stray path, it lowered one by 1.05 eV (75% of those barriers' mean). Of 11 with no barrier, it gave a saddle in one. ", "Energies are electronic ones, extrapolated to no smearing, with no zero-point, thermal or entropy terms and no spin–orbit coupling. They hold for this slab and coverage, and the slab's size wasn't varied for this case."], "reacting_bonds": {"mechanism_searched": "The molecule's F is drawn towards W, but may end elsewhere. Its H is drawn towards O, but may end elsewhere.", "site_and_mechanism": "over two atoms that aren't bonded", "bonds_to_break": ["F73–H74"], "pairs_that_the_search_drew_together": ["W49–F73", "O66–H74"]}, "outcome": "One saddle was found on the path. The lowest product found is F (on 2 W) + H (on 1 O).", "values": [{"quantity": "barrier", "definition": "The energy of the saddle less that of the path's start.", "eV": {"r²SCAN+rVV10": 0.03, "rev-vdW-DF2": 0.05, "RPBE": 0.1, "r²SCAN+rVV10 on a finer k-mesh": 0.03}, "agreement": "The slab's 2 methods with dispersion span 0.02 eV.", "zero_point_term_to_add_eV": {"r²SCAN+rVV10": -0.07}}, {"quantity": "saddle's energy from the gas", "definition": "The energy of the saddle less that of the reactants apart. It's negative where the saddle lies below the gas's level.", "eV": {"r²SCAN+rVV10": -0.39, "rev-vdW-DF2": -0.26, "RPBE": 0.16, "r²SCAN+rVV10 on a finer k-mesh": -0.4}, "agreement": "The slab's 2 methods with dispersion agree on the sign, and span 0.13 eV, or 33% of r²SCAN+rVV10's value. RPBE, without dispersion, has the opposite sign to r²SCAN+rVV10.", "zero_point_term_to_add_eV": {"r²SCAN+rVV10": -0.01}}, {"quantity": "reverse barrier", "definition": "The energy of the saddle less that of the path's end.", "eV": {"r²SCAN+rVV10": 0.37, "rev-vdW-DF2": 0.37, "RPBE": 0.44, "r²SCAN+rVV10 on a finer k-mesh": 0.36}, "agreement": "The slab's 2 methods with dispersion span 0.00 eV, or 0% of r²SCAN+rVV10's value.", "zero_point_term_to_add_eV": {"r²SCAN+rVV10": -0.11}}, {"quantity": "largest rise", "definition": "Each method's own largest rise from one state to a later one, between the reactants and the products, among the states that it calculated. In r²SCAN+rVV10 it's from the path's start to the saddle.", "eV": {"r²SCAN+rVV10": 0.03, "rev-vdW-DF2": 0.05, "RPBE": 0.16, "r²SCAN+rVV10 on a finer k-mesh": 0.03}, "agreement": "The slab's 2 methods with dispersion span 0.02 eV.", "zero_point_term_to_add_eV": {"r²SCAN+rVV10": -0.07}}, {"quantity": "adsorption energy", "definition": "The energy of the path's start less that of the reactants apart. It's negative where the gas binds, before it reacts. Only places near the reacting sites were searched.", "eV": {"r²SCAN+rVV10": -0.43, "rev-vdW-DF2": -0.31, "RPBE": 0.06, "r²SCAN+rVV10 on a finer k-mesh": -0.43}, "agreement": "The slab's 2 methods with dispersion agree on the sign, and span 0.12 eV, or 28% of r²SCAN+rVV10's value. RPBE, without dispersion, has the opposite sign to r²SCAN+rVV10.", "zero_point_term_to_add_eV": {"r²SCAN+rVV10": 0.06}}, {"quantity": "reaction energy", "definition": "The energy of the path's end less that of the reactants apart. It's negative where the step releases energy. The product is the minimum in which this path ends, and may not be the lowest.", "eV": {"r²SCAN+rVV10": -0.76, "rev-vdW-DF2": -0.64, "RPBE": -0.28, "r²SCAN+rVV10 on a finer k-mesh": -0.76}, "agreement": "The slab's 2 methods with dispersion agree on the sign, and span 0.12 eV, or 16% of r²SCAN+rVV10's value. RPBE, without dispersion, has the same sign as r²SCAN+rVV10.", "zero_point_term_to_add_eV": {"r²SCAN+rVV10": 0.1}}, {"quantity": "reaction energy to the lowest product found", "definition": "The energy of the same bond's splitting, to the lowest product found, which another step's search on this surface had reached, and DFT relaxed again here. No path to that product was calculated. This case's series take this value. In it O65 is bonded to H74, W53, W54 and W49; F73 is bonded to W58 and W54; H74 is bonded to O65. r²SCAN+rVV10 chose that product, and in RPBE the record's other one is lower.", "eV": {"r²SCAN+rVV10": -0.85, "rev-vdW-DF2": -0.61, "RPBE": -0.11, "r²SCAN+rVV10 on a finer k-mesh": -0.82}, "agreement": "The slab's 2 methods with dispersion agree on the sign, and span 0.24 eV, or 28% of r²SCAN+rVV10's value. RPBE, without dispersion, has the same sign as r²SCAN+rVV10."}], "rate_constants": {"about": "log₁₀ of rates in s⁻¹ over one saddle at one site, by harmonic transition-state theory. Each takes its method's energies, and r²SCAN+rVV10's quantum vibrations of the atoms that the zero-point terms cover, with those under 50 cm⁻¹ raised to that. The spread is that of the methods with dispersion. It isn't the whole error, since tunnelling, other paths, anharmonic motion and the other atoms' entropy are left out. None is given where a barrier is too low for the theory, or from a molecule that the method binds by under 3kT. They haven't been checked against measurements, and aren't rates of growth or etching.", "tables": [{"of": "From the gas over the saddle. It's for a free site and an ideal gas at 1 Torr, and holds while adsorbed molecules mostly desorb again. None is given where they would mostly fill the site.", "rates": [{"celsius": 600, "log10_per_second": {"r²SCAN+rVV10": null, "rev-vdW-DF2": 4.5, "RPBE": 2.1}}]}, {"of": "Backwards from the path's end over the saddle.", "rates": [{"celsius": 25, "log10_per_second": {"r²SCAN+rVV10": 8.3, "rev-vdW-DF2": 8.2, "RPBE": 7.0}, "spread_in_decades": 0.1}, {"celsius": 250, "log10_per_second": {"r²SCAN+rVV10": 10.2, "rev-vdW-DF2": 10.2, "RPBE": 9.5}, "spread_in_decades": 0.0}, {"celsius": 600, "log10_per_second": {"r²SCAN+rVV10": 11.2, "rev-vdW-DF2": 11.2, "RPBE": 10.8}, "spread_in_decades": 0.0}]}]}, "notes": ["In the potential, 1 of the 18 paths that were found reached the product with no saddle."], "states": {"about": "All of these are r²SCAN+rVV10's, unless a key names another method. An atom's number is its place in the cell, and a bonded neighbour is any atom within about 1.3 times the sum of the covalent radii, which at a saddle can be a mere contact. Energies count from the surface before the step, with any arriving gas far away. An imaginary wavenumber is from DFT's curvature along a direction that the optimiser's model gave, so its size is a lower limit. Stiff vibrations are the harmonic ones above 1300 cm⁻¹, of the atoms around the reacting bonds alone. Where a molecule has no bound empty level, its LUMO is a state of its box. A d band's centre is taken from 10 eV below the Fermi level to 5 eV above. The dipole is the whole cell's, and is positive where its positive end is on top.", "in_order": [{"state": "the surface before the step", "is": "a minimum", "bonded_neighbours_Å": {"W49": "O65 2.04, 10 W at 2.63 to 3.20", "O66": "W50 2.04, W54 2.05, W55 2.07"}, "bader_charges_e": {"W49": 0.38, "O66": -1.14}, "work_function_eV": 5.13, "d_band_centres_from_the_fermi_level_eV": {"W49": -0.55}, "dipole_e_Å": 0.0}, {"state": "the arriving gas", "is": "a molecule of HF", "lengths_Å": {"F73–H74": 0.92}, "stiff_vibrations_per_cm": [4095], "bonded_neighbours_Å": {"F73": "H74 0.92", "H74": "F73 0.92"}, "bader_charges_e": {"F73": -0.72, "H74": 0.72}, "homo_lumo_gap_eV": {"r²SCAN+rVV10": 9.73}}, {"state": "the path's start", "is": "a minimum", "energy_eV": -0.43, "lengths_Å": {"F73–H74": 0.97, "W49–F73": 3.6, "O66–H74": 1.6}, "stiff_vibrations_per_cm": [3150], "bonded_neighbours_Å": {"W49": "O65 2.04, 10 W at 2.63 to 3.18", "O66": "W54 2.03, W55 2.05, W50 2.16", "F73": "H74 0.97, W50 2.43", "H74": "F73 0.97"}, "bader_charges_e": {"W49": 0.4, "O66": -1.19, "F73": -0.76, "H74": 0.74, "sum over the atoms from the gas": -0.02}, "work_function_eV": 5.03, "dipole_e_Å": 0.06, "other_bonds_since_the_reactants": "W50–F73 formed"}, {"state": "the saddle", "is": "a saddle", "energy_eV": -0.39, "lengths_Å": {"F73–H74": 1.11, "W49–F73": 3.46, "O66–H74": 1.24}, "imaginary_wavenumber_per_cm": 410, "stiff_vibrations_per_cm": [1632], "bonded_neighbours_Å": {"W49": "O65 2.04, 10 W at 2.63 to 3.18", "O66": "H74 1.24, W54 2.04, W55 2.05, W50 2.30", "F73": "H74 1.11, W50 2.20", "H74": "F73 1.11, O66 1.24"}, "bader_charges_e": {"W49": 0.4, "O66": -1.22, "F73": -0.73, "H74": 0.69, "sum over the atoms from the gas": -0.04}, "work_function_eV": 5.12, "dipole_e_Å": 0.0, "other_bonds_since_the_reactants": "W50–F73 formed"}, {"state": "the path's end", "is": "a minimum", "energy_eV": -0.76, "lengths_Å": {"F73–H74": 1.73, "W49–F73": 3.37, "O66–H74": 0.98}, "stiff_vibrations_per_cm": [3476], "bonded_neighbours_Å": {"W49": "O65 2.04, 10 W at 2.64 to 3.23", "O66": "H74 0.98, W54 2.07, W55 2.11", "F73": "W50 1.96", "H74": "O66 0.98"}, "bader_charges_e": {"W49": 0.4, "O66": -1.21, "F73": -0.7, "H74": 0.64, "sum over the atoms from the gas": -0.06}, "work_function_eV": 5.17, "dipole_e_Å": -0.03, "other_bonds_since_the_reactants": "W50–F73 formed, and W50–O66 parted"}]}, "structures": {"about": "Positions in Å of the reacting groups and the atoms that hold them, with the vacuum along +z. The minima and saddles are r²SCAN+rVV10's. The slab is periodic in its plane, so two bonded atoms may be printed a cell apart.", "the path's start": "W49 3.55 5.23 12.66; W50 2.61 7.80 12.71; W54 5.49 7.72 12.71; W55 4.58 10.31 12.71; O66 4.17 8.70 13.90; F73 2.44 7.60 15.13; H74 3.25 8.12 15.07", "the saddle": "W49 3.55 5.22 12.66; W50 2.58 7.78 12.73; W54 5.50 7.72 12.71; W55 4.59 10.33 12.71; O66 4.27 8.74 13.97; F73 2.55 7.64 14.92; H74 3.47 8.25 14.79", "the path's end": "W49 3.56 5.22 12.66; W50 2.56 7.77 12.72; W54 5.52 7.78 12.76; W55 4.61 10.34 12.72; O66 4.94 9.02 14.33; F73 2.72 7.79 14.67; H74 4.15 8.74 14.84"}, "run_times": ["search for the step's paths with the learned potential PET-MAD and D3(BJ) (74 atoms): 567 s on 16 vCPUs (AMD EPYC).", "starts for a second search with the learned potential PET-MAD and D3(BJ) (74 atoms): 206 s on 8 vCPUs (AMD EPYC).", "searches for saddles and their ends with a learned potential, and not DFT (74 atoms): 24 s on one shared H100.", "single points on a second search's paths with the learned potential PET-MAD and D3(BJ) (74 atoms): 54 s on 4 vCPUs (AMD EPYC).", "r²SCAN+rVV10 relaxation, with the learned potential PET-MAD choosing the steps, 5 runs (72 to 74 atoms): 109 to 938 s each on 16 vCPUs (AMD EPYC, Intel Xeon, Intel Xeon 6975P-C).", "r²SCAN+rVV10 single point, with a search for lower electronic states, 8 runs (72 to 74 atoms): 523 to 2,551 s each on 16 vCPUs (AMD EPYC, Intel Xeon).", "r²SCAN+rVV10 relaxation of a molecule in the DFT code, with the learned potential PET-MAD choosing the steps (2 atoms): 11 s on 8 vCPUs (AMD EPYC).", "r²SCAN+rVV10 single point of a molecule in the DFT code, with a search for lower electronic states, 2 runs (2 atoms): 13 to 17 s each on 8 vCPUs (AMD EPYC).", "r²SCAN+rVV10 search for saddles and their ends in the DFT code, with the learned potential PET-MAD choosing the steps (74 atoms): 3,492 s on 16 vCPUs (AMD EPYC).", "rev-vdW-DF2 single point, with a search for lower electronic states, 2 runs (72 to 74 atoms): 447 to 992 s each on 16 vCPUs (Intel Xeon).", "RPBE single point, with a search for lower electronic states, 2 runs (72 to 74 atoms): 265 to 948 s each on 16 vCPUs (AMD EPYC, Intel Xeon).", "r²SCAN+rVV10 single point, with a search for lower electronic states, 2 runs (72 to 74 atoms): 506 to 613 s each on 32 vCPUs (AMD EPYC).", "rev-vdW-DF2 single point of a molecule in the DFT code, with a search for lower electronic states (2 atoms): 9 s on 8 vCPUs (AMD EPYC).", "RPBE single point of a molecule in the DFT code, with a search for lower electronic states (2 atoms): 6 s on 8 vCPUs (AMD EPYC).", "rev-vdW-DF2 single points on 3 structures in the DFT code, with a search for lower electronic states (74 atoms): 1,403 s on 16 vCPUs (Intel Xeon).", "RPBE single points on 3 structures in the DFT code, with a search for lower electronic states (74 atoms): 1,423 s on 16 vCPUs (Intel Xeon 6975P-C).", "r²SCAN+rVV10 single points on 3 structures in the DFT code, with a search for lower electronic states (74 atoms): 10,907 s on 32 vCPUs (Intel Xeon).", "r²SCAN+rVV10 force constants by finite differences in the DFT code, 4 runs (72 to 74 atoms): 1,200 to 4,195 s each on 16 vCPUs (AMD EPYC, Intel Xeon).", "r²SCAN+rVV10 force constants by finite differences in the DFT code (2 atoms): 25 s on 8 vCPUs (AMD EPYC)."]}